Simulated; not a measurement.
{"material": "amorphous Hf₅₆La₂₃Al₂₁ oxide", "family": "amorphous high-κ oxides", "design": {"base": "Hf", "second": "La", "second_percent": 23, "third": "Al", "third_percent": 21, "fourth": null, "fourth_percent": 0, "nitrogen": 0}, "nominal_atomic_percent": {"Al": 7.55, "Hf": 20.14, "La": 8.27, "O": 64.03}, "method": "One cell of this glass, which learned potentials quenched from the melt and DFT then relaxed. One cell's values scatter about the glass's. Springs kept the hot anions from pairing. So fast a quench leaves more disorder than a real glass has, and the composition may really crystallise or unmix. VASP then calculated the cells in r²SCAN+rVV10 at one k-point, without spin. A learned potential proposes how the ions follow a strain or a field, and directions in which it slides are pinned. That can leave one cell's modulus a fifth too high. The moduli are Voigt's averages, an upper bound. Neighbours are counted within 1.32 times the cation's usual distance to its three nearest anions, and their means are over the cations. The mean bond length averages each kind of bond's median. The formation energy is from the elements' crystals and molecules, with no correction. The electrons' responses are plain r²SCAN's. The spectrum is of independent electrons on a finer mesh, with the empty bands raised by HSE06's shift. Tauc's line is fitted where α is 30,000 to 200,000 per cm, and no gap is given where it ends well below the cells' lowest transitions. The index is at 633 nm, from ε∞ in a finite field, with that spectrum's dispersion.", "check_against_measurements": {"summary": "Against measurements on dense films and bulk glasses of oxides and oxynitrides, this method's mean error, and its root-mean-square error in a change, were: density 1% low and 5% (45 cases); Young's modulus 18% low and 21% (29 cases); index 1% high and 3% (34 cases); dielectric constant κ 3% low and 37% (76 cases); Tauc gap 13% low and 23% (31 cases, and 1 with no value). Over amorphous materials of all sorts, they were 1% high and 2% for 50 bond lengths, and 1% high and 13% for 53 coordination numbers. No formation energy or thermal conductivity was compared.", "properties": {"density": {"bar": "met", "least_change_taken_as_resolved": "12%"}, "Young's modulus": {"bar": "missed, with an error in a change of 21% (23% among films), against a bar of 11% and 64% for predicting no change", "least_change_taken_as_resolved": "26%"}, "refractive index": {"bar": "missed, with an error in a change of 4.1% among films, against a bar of 3.5% and 19% for predicting no change", "least_change_taken_as_resolved": "7%"}, "dielectric constant κ": {"bar": "missed, with an error in a change of 37% (45% among films), against a bar of 15% and 90% for predicting no change", "least_change_taken_as_resolved": "57%"}, "Tauc gap": {"bar": "missed, with an error in a change of 23%, against a bar of 9% and 39% for predicting no change", "least_change_taken_as_resolved": "26%"}, "mean bond length": {"bar": "missed, with an error in a change of 2.7% among films, against a bar of 2% and 22% for predicting no change", "least_change_taken_as_resolved": "4%"}, "mean coordination number": {"bar": "missed, with an error in a change of 13% (15% among films), against a bar of 10% and 69% for predicting no change", "least_change_taken_as_resolved": "17%"}}}, "atoms_in_the_cell": {"Al": 8, "Hf": 20, "La": 8, "O": 64}, "density_g_per_cm3": 7.369, "youngs_modulus_gpa": 129.732, "mean_coordination": 5.917, "mean_bond_length_angstrom": 2.15, "formation_energy_ev_per_atom": -3.632, "static_dielectric_constant": 17.627, "refractive_index": 1.986, "tauc_gap_ev": 5.535, "bulk_modulus_gpa": 108.388, "shear_modulus_gpa": 49.877, "electronic_dielectric_constant": 3.841, "hse06_gap_between_levels_at_gamma_ev": 5.297, "failures": [], "structure_from_the_learned_potential": {"cubic_cell_side_angstrom": 11.023, "positions_angstrom": {"Al": [[8.266, 10.977, 6.349], [2.806, 0.349, 7.16], [0.125, 7.501, 6.986], [1.716, 5.329, 8.13], [4.733, 5.982, 3.38], [0.304, 3.129, 2.669], [9.677, 1.869, 7.775], [6.434, 7.169, 1.795]], "Hf": [[7.886, 8.478, 10.472], [9.774, 6.027, 2.628], [6.463, 1.496, 4.467], [6.249, 10.657, 1.247], [1.892, 0.354, 2.488], [8.798, 4.153, 6.116], [7.289, 4.544, 3.377], [8.794, 2.27, 1.622], [5.567, 6.063, 6.54], [10.754, 1.189, 4.996], [3.594, 0.398, 10.508], [10.691, 7.048, 10.229], [1.927, 5.715, 1.868], [2.61, 8.598, 0.64], [4.668, 6.454, 9.955], [4.209, 3.268, 8.446], [8.343, 7.782, 6.835], [2.965, 7.971, 7.46], [6.918, 1.248, 9.572], [5.7, 9.703, 7.786]], "La": [[0.929, 3.112, 10.157], [2.91, 3.075, 5.381], [8.762, 9.69, 3.27], [7.579, 4.614, 9.703], [4.853, 9.303, 4.582], [0.121, 10.233, 9.039], [4.434, 3.239, 1.251], [0.988, 8.578, 4.288]], "O": [[0.409, 5.398, 9.286], [8.517, 0.758, 4.775], [3.881, 7.241, 5.893], [3.841, 1.766, 7.16], [6.109, 10.81, 3.289], [1.42, 8.233, 10.053], [10.816, 2.433, 1.111], [3.251, 2.3, 10.051], [10.715, 1.473, 9.125], [9.075, 5.038, 4.324], [1.733, 10.49, 0.602], [1.404, 6.364, 6.783], [1.207, 8.913, 6.962], [5.143, 0.137, 9.017], [3.2, 5.215, 3.367], [10.036, 7.828, 8.266], [2.82, 10.069, 3.562], [9.801, 8.936, 10.718], [6.347, 10.963, 6.144], [10.338, 2.786, 6.232], [6.15, 2.854, 8.707], [8.099, 0.841, 7.96], [5.544, 1.258, 0.251], [3.302, 6.655, 0.489], [8.676, 4.382, 1.756], [7.814, 6.612, 2.74], [7.774, 5.829, 6.701], [4.368, 9.719, 0.567], [10.085, 0.246, 6.747], [8.743, 6.567, 10.291], [2.117, 3.675, 8.018], [1.618, 0.896, 5.951], [2.162, 3.967, 1.022], [8.452, 9.35, 5.655], [7.22, 8.824, 1.488], [6.248, 8.075, 6.368], [1.44, 2.086, 3.542], [4.642, 2.163, 4.289], [4.508, 8.361, 8.791], [2.369, 10.943, 8.862], [8.888, 3.522, 8.092], [10.262, 7.917, 3.024], [6.0, 5.983, 8.501], [7.248, 10.422, 10.485], [1.912, 7.812, 2.306], [3.797, 9.872, 6.737], [5.734, 5.237, 2.074], [0.456, 4.84, 3.089], [3.319, 1.23, 1.484], [5.09, 7.635, 2.91], [5.874, 5.498, 4.615], [7.494, 8.834, 8.464], [0.071, 10.646, 3.592], [4.758, 4.486, 10.259], [4.403, 4.434, 6.778], [10.052, 7.33, 5.708], [8.176, 0.374, 1.752], [6.271, 7.084, 0.019], [6.937, 2.614, 2.725], [8.05, 2.447, 10.744], [9.91, 2.41, 3.462], [3.098, 6.272, 8.644], [0.051, 6.19, 0.974], [7.291, 3.273, 5.253]]}}, "structure_relaxed_by_dft": {"cubic_cell_side_angstrom": 11.009, "positions_angstrom": {"Al": [[8.281, 10.99, 6.316], [2.807, 0.363, 7.144], [0.104, 7.47, 6.978], [1.717, 5.319, 8.105], [4.724, 5.966, 3.39], [0.471, 3.168, 2.519], [9.678, 1.888, 7.733], [6.417, 7.146, 1.794]], "Hf": [[7.872, 8.465, 10.468], [9.753, 6.007, 2.627], [6.457, 1.505, 4.479], [6.245, 10.65, 1.248], [1.865, 0.341, 2.472], [8.785, 4.188, 6.118], [7.274, 4.531, 3.375], [8.821, 2.265, 1.639], [5.546, 6.06, 6.54], [10.749, 1.255, 4.933], [3.607, 0.388, 10.482], [10.684, 7.047, 10.215], [1.909, 5.718, 1.904], [2.606, 8.58, 0.648], [4.645, 6.441, 9.949], [4.21, 3.271, 8.454], [8.319, 7.778, 6.828], [2.943, 7.973, 7.463], [6.935, 1.255, 9.565], [5.695, 9.692, 7.771]], "La": [[0.913, 3.098, 10.119], [2.913, 3.079, 5.372], [8.747, 9.678, 3.255], [7.557, 4.605, 9.746], [4.842, 9.298, 4.573], [0.108, 10.22, 9.011], [4.397, 3.199, 1.306], [0.978, 8.584, 4.31]], "O": [[0.41, 5.399, 9.262], [8.527, 0.8, 4.735], [3.867, 7.246, 5.886], [3.86, 1.767, 7.161], [6.11, 10.796, 3.292], [1.437, 8.212, 10.023], [10.814, 2.326, 1.056], [3.231, 2.307, 10.07], [10.71, 1.477, 9.089], [9.041, 5.028, 4.312], [1.721, 10.445, 0.596], [1.41, 6.37, 6.77], [1.172, 8.9, 6.948], [5.148, 0.136, 9.012], [3.208, 5.17, 3.364], [10.008, 7.821, 8.258], [2.806, 10.044, 3.555], [9.797, 8.929, 10.694], [6.349, 10.973, 6.119], [10.329, 2.821, 6.209], [6.147, 2.852, 8.706], [8.095, 0.849, 7.934], [5.542, 1.266, 0.249], [3.242, 6.592, 0.483], [8.656, 4.383, 1.725], [7.796, 6.609, 2.748], [7.725, 5.837, 6.699], [4.368, 9.681, 0.546], [10.085, 0.29, 6.705], [8.736, 6.562, 10.3], [2.12, 3.666, 8.005], [1.631, 0.93, 5.934], [1.963, 3.821, 1.24], [8.458, 9.357, 5.648], [7.202, 8.808, 1.486], [6.235, 8.082, 6.361], [1.472, 2.074, 3.527], [4.65, 2.223, 4.219], [4.507, 8.341, 8.781], [2.368, 10.927, 8.84], [8.883, 3.529, 8.093], [10.254, 7.906, 3.033], [5.968, 5.937, 8.505], [7.241, 10.413, 10.472], [1.919, 7.779, 2.33], [3.787, 9.864, 6.734], [5.726, 5.233, 2.075], [0.442, 4.875, 3.131], [3.345, 1.164, 1.483], [5.068, 7.619, 2.905], [5.863, 5.485, 4.622], [7.475, 8.813, 8.467], [0.063, 10.643, 3.577], [4.736, 4.468, 10.288], [4.383, 4.434, 6.777], [10.001, 7.255, 5.716], [8.177, 0.37, 1.74], [6.257, 7.066, 0.017], [6.953, 2.601, 2.731], [8.061, 2.444, 10.735], [9.995, 2.473, 3.394], [3.099, 6.254, 8.622], [0.057, 6.176, 0.968], [7.285, 3.273, 5.263]]}}, "run_times": ["melt and quench on the learned potential PET-MAD-S 1.6 (with VASP's single points, to correct its pressure), 3 runs (100 atoms): 8,750 to 9,030 s each on 4 vCPUs (AMD EPYC).", "r²SCAN+rVV10 relaxation in VASP, 6 runs (100 to 103 atoms): 333 to 3,540 s each on 16 vCPUs (AMD EPYC, Intel Xeon).", "r²SCAN response to a field in VASP, 4 runs (100 to 103 atoms): 1,592 to 2,591 s each on 16 vCPUs (AMD EPYC, Intel Xeon).", "r²SCAN+rVV10 force constants in VASP, 4 runs (100 to 103 atoms): 709 to 1,280 s each on 16 vCPUs (AMD EPYC).", "r²SCAN+rVV10 elastic constants in VASP, 6 runs (100 to 103 atoms): 1,208 to 3,280 s each on 16 vCPUs (AMD EPYC, Intel Xeon).", "HSE06 levels in VASP, 4 runs (100 to 103 atoms): 265 to 635 s each on 16 vCPUs (AMD EPYC).", "r²SCAN optical spectrum in VASP, 4 runs (100 to 103 atoms): 612 to 1,299 s each on 16 vCPUs (AMD EPYC, Intel Xeon).", "melt and quench on the learned potential PET-MAD-S 1.6, 3 runs (100 to 103 atoms): 3,696 to 5,430 s each on 4 vCPUs (Intel Xeon)."]}